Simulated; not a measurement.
{"formula": "Mg30NiFeO32", "space_group": "P4/mmm", "property": "band gap and magnetic moments under pressure", "method": {"name": "r²SCAN+U (U = 2.4 eV on Ni and 2.5 eV on Fe), from cells of slightly less and more volume with the shape and atoms relaxed, at 0 K", "program": "dft", "known_error": "In our tests of r²SCAN on nine mostly stiff crystals without moments, the gap's dE/d ln V was on average 1.0 eV from the measured one and its dE/dP 7 meV per GPa, though a soft crystal's error per GPa can be many times that, and those tests say nothing of a magnet's slopes."}, "notes": ["The remaining notes are on the crystal's structure and ground state.", "In our tests on oxides, the gap in r²SCAN with a U missed measured ones by 0.5 eV on average, and was about as often too wide as too narrow.", "r²SCAN+U can choose the wrong magnetic order, or give one to a crystal that really has none."], "caution": "The crystal's structure or ground state is in some doubt; see the notes after the results.", "values": {"gap_slope_with_pressure_meV_per_GPa": 6.1, "gap_slope_with_log_volume_eV": -1.02, "least_direct_gap_slope_with_log_volume_eV": null, "log_moment_slope_with_log_volume": 0.03, "hydrostatic_bulk_modulus_GPa": 168}, "structure": {"cell": {"a": 8.425, "c": 8.403}, "sites": [["Mg", "1a", 0, 0, 0], ["Mg", "1b", 0, 0, 0.5], ["Mg", "2e", 0, 0.5, 0.5], ["Mg", "2f", 0, 0.5, 0], ["Mg", "4j", 0.2505, 0.2505, 0], ["Mg", "4k", 0.2503, 0.2503, 0.5], ["Mg", "8s", 0.2499, 0, 0.2501], ["Mg", "8t", 0.2492, 0.5, 0.2495], ["Ni", "1c", 0.5, 0.5, 0], ["Fe", "1d", 0.5, 0.5, 0.5], ["O", "2g", 0, 0, 0.2496], ["O", "2h", 0.5, 0.5, 0.2509], ["O", "4i", 0, 0.5, 0.2487], ["O", "4l", 0.2501, 0, 0], ["O", "4m", 0.2492, 0, 0.5], ["O", "4n", 0.2493, 0.5, 0], ["O", "4o", 0.2434, 0.5, 0.5], ["O", "8r", 0.2505, 0.2505, 0.2498]], "relaxed_in": "r²SCAN+U (U = 2.4 eV on Ni and 2.5 eV on Fe)", "starting_structure": "a calculated one from the Materials Project"}, "ground_state": {"method": "r²SCAN+U", "program": "dft", "energy_above_hull_meV_per_atom": 5, "band_gap_eV": 2.74, "magnetic_order": "ferrimagnetic", "kind_of_order_is_decided_in_this_method": false}, "notes_on_the_results": {"notes": ["With 2% less and more volume (steps of 0.02 in ln V), and the shape and atoms relaxed, in the same magnetic order, the pressure changes by +3.50 and −3.23 GPa, which is a bulk modulus of 168 GPa. Each 1% of volume changes a by 0.34% and c by 0.33%.", "The r²SCAN+U gap changes by +21 meV when squeezed and by −20 meV when stretched, so dE/d ln V is −1.02 eV and dE/dP is 6.1 meV per GPa.", "The least direct gap is given no slope, since the cell folds the bands of a smaller one.", "The integral of the spin density's size, which is 0.09 μB per atom, changes by −0.07% when squeezed and by +0.06% when stretched, so d ln m/d ln V is 0.03. The net moment doesn't change.", "The remaining notes are on the crystal's structure and ground state.", "The lowest calculated mixture of competing phases rests on the fitted energy of Ni, with which that metal's compounds are usually off by 0.1 eV for each of its atoms, and seldom by over 0.3. Alloys and other metal-rich compounds of Ni are left out in r²SCAN+U, and one of them might lower the mixture.", "The magnetic order is undecided, since the lowest states are too close to rank with confidence."]}, "run_times": {"this_property": ["r²SCAN+U relaxation in a fixed cell, 5 runs (64 atoms, 5×5×5 k-mesh, spin-polarised): from 51 s (1 step) to 2.5 min (4 steps) on 16 vCPUs (Intel Xeon), summing to 8.0 min.", "r²SCAN+U single point with band energies, 3 runs (64 atoms, 5×5×5 k-mesh, bands at 28 k-points, spin-polarised): 73 to 98 s each on 16 vCPUs (Intel Xeon), summing to 4.2 min.", "Together these used 3.3 vCPU-hours."]}}